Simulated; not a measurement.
{"formula": "YMn5Ge3", "space_group": "Cmcm", "property": "relaxed structure and formation energy", "method": {"name": "r²SCAN", "program": "dft", "known_error": "On magnetic metals in our tests, it missed measured formation enthalpies by 0.08 eV per atom and volumes by 2% on average. Its competing phases and elements may have used any of our builds. Put on one zero, their energies agreed within 0.13 meV per atom in nine of ten, but about one magnetic run in fifty ended in another state."}, "notes": ["The hull is built from a list of measured and predicted phases of these elements, in the same method. Most of those were relaxed by a learned potential and then loosely by DFT, which in a few left the potential's cell as it was.", "In our tests the cohesive energies of 22 transition metals missed by 0.4 eV per atom on average, and a compound carries its elements' errors in proportion.", "The states at the Fermi level are averaged over about 0.1 eV.", "A label such as Mn1 counts that element's sites, in the structure's order.", "The formation energy is relative to hcp Y (ferromagnetic in r²SCAN, unlike the real metal; the moments lower that metal by about 40 meV per Y atom), antiferromagnetic δ-Mn (lower in r²SCAN than its usual form) and diamond Ge.", "Our list of phases has no other structure of this formula, so none was compared.", "A non-collinear magnetic order, of which none was calculated, may be lower.", "r²SCAN can give a metal moments that are too large, or that the real one lacks, and can choose the wrong order.", "r²SCAN's large moments on Mn made several metals' volumes over 5% too large in our tests."], "caution": "Some of these results are doubtful; see the notes after them.", "values": {"formation_energy_eV_per_atom": -0.334, "energy_above_hull_meV_per_atom": 60, "cohesive_energy_eV_per_atom": 3.88, "band_gap_eV": 0.0, "states_at_fermi_level_per_eV_per_atom": 0.59, "unenhanced_sommerfeld_coefficient_mJ_per_K2_per_mol_of_atoms": 1.4, "density_g_per_cm3": 6.21, "volume_Å3_per_atom": 17.29, "magnetic_order": "antiferromagnetic", "kind_of_order_is_decided_in_this_method": false, "net_moment_μB_per_formula_unit": 0.0, "dimensions_of_bonding": 3, "is_polar": false, "nearest_neighbours_Å": {"Mn–Ge": 2.48, "Mn–Mn": 2.58, "Y–Ge": 3.06}, "neighbours": {"Y": "6 Ge (4 at 3.06 and 2 at 3.12 Å) and 8 Mn (4 at 3.45, 2 at 3.49 and 2 at 3.53 Å)", "Mn1": "6 Mn (2 at 2.65 and 4 at 2.71 Å) and 4 Ge at 2.68 Å", "Mn2": "4 Ge (1 at 2.48, 1 at 2.52 and 2 at 2.63 Å), 5 Mn (1 at 2.65, 2 at 2.72 and 2 at 2.88 Å) and 3 Y (2 at 3.45 and 1 at 3.49 Å)", "Mn3": "4 Ge (3 at 2.54 and 1 at 2.58 Å) and 5 Mn (1 at 2.58, 2 at 2.71 and 2 at 2.88 Å)", "Ge1": "6 Mn (2 at 2.52 and 4 at 2.54 Å) and 2 Y at 3.12 Å", "Ge2": "7 Mn at 2.48 to 2.68 Å and 2 Y at 3.06 Å"}, "shortest_distances_of_other_pairs_Å": {"Ge–Ge": 3.57, "Y–Y": 4.0}, "lowest_mixture_of_other_formulas": [{"formula": "YMn2Ge2", "space_group": "I4/mmm", "share_of_atoms": 0.556, "formation_energy_eV_per_atom": -0.588, "structure_is_from": "the Materials Project"}, {"formula": "Mn5Ge2", "space_group": "Ibam", "share_of_atoms": 0.259, "formation_energy_eV_per_atom": -0.169, "structure_is_from": "the Materials Project"}, {"formula": "Mn4Ge", "space_group": "I4/m", "share_of_atoms": 0.185, "formation_energy_eV_per_atom": -0.132, "structure_is_from": "our own calculations"}], "energy_above_that_mixture_meV_per_atom": 60}, "structure": {"cell": {"a": 3.997, "b": 13.295, "c": 11.712}, "sites": [["Y", "4c", 0, 0.1908, 0.25], ["Mn", "4a", 0, 0, 0], ["Mn", "8f", 0, 0.195, 0.5483], ["Mn", "8f", 0, 0.4381, 0.1401], ["Ge", "4c", 0, 0.8707, 0.25], ["Ge", "8f", 0, 0.3807, 0.5702]], "relaxed_in": "r²SCAN", "before_relaxation": {"source": "a guess, made by putting other elements into a known structure and scaling its cell", "space_group": "Cmcm", "cell": {"a": 3.83, "b": 12.181, "c": 12.004}, "sites": [["Y", "4c", 0, 0.1669, 0.25], ["Mn", "4a", 0, 0, 0], ["Mn", "8f", 0, 0.1926, 0.5668], ["Mn", "8f", 0, 0.452, 0.1453], ["Ge", "4c", 0, 0.8922, 0.25], ["Ge", "8f", 0, 0.38, 0.5368]]}}, "notes_on_the_results": {"notes": ["DFT reaches this structure both by itself and after a learned potential has taken the relaxation's first steps. No distortion of lower symmetry was looked for, except any that an order of spins or orbitals brings, so the crystal may be unstable against one.", "The magnetic order is undecided, since the lowest states are too close to rank with confidence.", "In its magnetic order, a distortion shifts atoms by up to 0.09 Å, which is averaged out in the structure that is given."]}, "run_times": {"relaxation_and_ground_state": ["The learned potential PET-OMat, first guess at the structure, which DFT may not use (18 atoms): 10 s on 4 vCPUs (AMD EPYC).", "r²SCAN single point, 2 runs (18 atoms, 40 k-points, spin-polarised): 39 to 44 s each on 4 vCPUs (Intel Xeon).", "r²SCAN single point, 94 runs (spin-polarised): from 18 s (18 atoms, 180 k-points, light settings) to 2.6 min (36 atoms, 162 k-points) on 16 vCPUs (Intel Xeon), summing to 88 min.", "r²SCAN relaxation, 10 runs (spin-polarised): from 28 s (18 atoms, 81 k-points, 3 steps) to 3.1 min (18 atoms, 180 k-points, 6 steps) on 16 vCPUs (Intel Xeon), summing to 22 min.", "r²SCAN single point with band energies (18 atoms, 324 k-points, bands at 201 k-points, spin-polarised): 2.0 min on 16 vCPUs (Intel Xeon).", "Together these used 30 vCPU-hours."]}}